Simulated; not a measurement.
{"formula": "La4RuSi", "space_group": "C2/c", "property": "orbital make-up of the electronic states", "method": {"name": "r²SCAN, with Löwdin's projections of the states", "program": "our DFT code", "known_error": "In our tests on 61 crystals, our DFT code and VASP agreed within 0.05 eV on a centre and 1 point on a share nine times in ten, but another choice of orbitals often changes a share by 10 to 60% of itself, and typically moves a centre by 0.1 eV, or by 0.3 for an early metal's d and 0.7 for a metal's p."}, "notes": ["Our DFT code projects the states on free atoms' orbitals, made orthogonal by Löwdin's method, and our own script averages over energy, so counts and shares are approximate.", "A shell's centre is the mean energy of the middle 80% of its filled states, over all its element's atoms, and its marks are the means around their 10% and 90% points. Its count includes its share of the bonds, so a formally empty shell has one too.", "Energies are from the Fermi level, and states are counted down to −12 eV, or −17 for La 5d and Si 3p. A shell may have gaps between its marks, so its centre is a mean and needn't be a level. Weight in a distant band can pull a mark far out, and the centre too.", "Densities of states are of both spins, and are converged to about 5%, except beside narrow peaks and in dips. Those at the Fermi level are averaged over about 0.1 eV, so beside a steep edge they take in its tail.", "The rest of the states lies in shells that aren't named, such as most elements' outer s, or in no orbital, as between the atoms. Most metals' empty p shells aren't projected on, so their neighbours' counts and shares take in part of that weight.", "The d shell of La is wide enough to take in part of the neighbours' states, so its weight in the filled states and at the Fermi level can be too high.", "The f shell of La is empty in the free atom, so its count is mixed in from other states, and its weight in the filled states and at the Fermi level depends much on the projection."], "caution": "The crystal's structure or ground state is in some doubt; see the notes after the results.", "values": {"filled_shells": {"La 5d": {"electrons_per_atom": 2.2, "centre_eV": -1.62, "lower_mark_eV": -3.8, "upper_mark_eV": -0.3}, "La 4f": {"electrons_per_atom": 0.2, "centre_eV": -1.41, "lower_mark_eV": -2.7, "upper_mark_eV": -0.2}, "Ru 4d": {"electrons_per_atom": 7.3, "centre_eV": -2.12, "lower_mark_eV": -2.9, "upper_mark_eV": -1.1}, "Si 3p": {"electrons_per_atom": 2.9, "centre_eV": -1.8, "lower_mark_eV": -2.8, "upper_mark_eV": -0.8}}, "states_at_the_fermi_level_per_eV_per_atom": 0.7, "mean_states_per_eV_per_atom_in_ranges_from_the_fermi_level": {"−1.5 to 0 eV": 0.83, "−0.3 to 0 eV": 0.79, "0 to 0.3 eV": 0.77, "0 to 1.5 eV": 1.18}, "shares_at_the_fermi_level_percent": {"La 5d": 67, "Ru 4d": 7, "La 4f": 6, "Si 3p": 5, "the rest": 14}, "states_at_the_fermi_level_per_eV_per_atom_of_its_element": {"La 5d": 0.7, "La 4f": 0.068, "Ru 4d": 0.3, "Si 3p": 0.2}}, "structure": {"cell": {"a": 9.104, "b": 14.096, "c": 6.451, "beta": 121.52}, "sites": [["La", "8f", 0.1215, 0.1857, 0.0826], ["La", "8f", 0.2179, 0.4372, 0.3166], ["Ru", "4e", 0, 0.0061, 0.25], ["Si", "4e", 0, 0.6254, 0.25]], "relaxed_in": "r²SCAN", "starting_structure": "a calculated one from the Alexandria database"}, "ground_state": {"method": "r²SCAN", "program": "our DFT code", "energy_above_hull_meV_per_atom": 61, "magnetic_order": "ferromagnetic", "kind_of_order_is_decided_in_this_method": false}, "notes_on_the_results": {"notes": ["Within 1.5 eV of the Fermi level the density of states, per eV and atom and averaged over about 0.1 eV, is highest (1.56) at +1.30 eV. Within 1.5 eV of the Fermi level it is lowest (0.55) at −0.85 eV.", "The remaining notes are on the crystal's structure and ground state.", "The magnetic order is undecided, since a rougher run with opposed spins, which are slight within the atomic spheres, ended near or below parallel spins and wasn't followed up. DFT often gives a metal weak moments that the real one lacks, so this one's may not be real."]}, "run_times": {"this_property": ["Our DFT code, r²SCAN single point with density of states (12 atoms, 6×6×6 k-mesh, 12×12×12 k-mesh for the density of states, spin-polarised): 3.5 min on 16 vCPUs (AMD EPYC)."]}}